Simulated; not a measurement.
{"formula": "Ta3MnRu4", "space_group": "Pmmm", "property": "surface energy and work function", "of": {"face": "(0 1 1)", "terminations": ["half a plane of MnRu, with TaRu at 1.01 Å beneath it as cut", "half a plane of MnRu, with TaRu at 1.01 Å beneath it as cut"]}, "method": {"name": "r²SCAN on a slab", "program": "dft", "known_error": "In our r²SCAN tests on four faces of Fe and Ni, work functions were 0.25 to 1.0 eV too low, and Fe's mean surface energy matched measurement; other magnets' are untested."}, "notes": ["The slab was started in the crystal's magnetic order, and no other was tried at the face.", "The surface stress is rough: in our test on one face of a metal, it went from 0.8 to 1.9 N/m with the mesh and the thickness.", "The moments are sizes, for each element's outermost atoms, however deep those lie. Each is within a sphere whose radius is about 0.4 of its atom's shortest bond, so a change in that bond at the face changes the value by that alone.", "The cut leaves half of one plane on each side, and a face that ends in a whole plane can have very different values.", "The cut breaks 25.6 Ta–Ru (2.71 to 2.79 Å), 12.8 Mn–Ru (2.71 to 2.74 Å), 12.8 Ru–Ru (3.07 to 3.12 Å), 6.4 Ta–Mn (3.03 Å) and 6.4 Ta–Ta (3.17 Å) bonds per nm², for the two new faces together.", "The slab's two sides end in the same planes, but their atoms may lie differently, so its energy and stress are their means, and any pair of numbers has one for each.", "The slab is bare and stoichiometric. A learned potential (PET-OMat) chose its cut and starting positions, from which r²SCAN relaxed it, with its middle held. A reconstruction may have been missed, and no other thickness was tried.", "The values leave out spin–orbit coupling.", "The remaining notes are on the crystal's structure and ground state.", "r²SCAN can give a metal moments that are too large, or that the real one lacks, and can choose the wrong order."], "caution": "Some of these results are doubtful; see the notes after them.", "values": {"mean_surface_energy_J_per_m2": 2.73, "work_function_eV": [3.99, 4.04], "mean_tensile_surface_stress_averaged_over_directions_N_per_m": 2.7, "outer_atoms_move_out_from_slab_middle_A": [{"Mn": 0.0, "Ru": -0.22}, {"Ru": -0.22, "Mn": -0.04}], "moment_within_spheres_of_topmost_atoms_μB": [{"Mn": 4.24, "Ru": 0.04}, {"Mn": 4.21, "Ru": 0.05}], "their_moment_within_spheres_in_the_crystal_μB": [{"Mn": 3.95, "Ru": 0.16}, {"Mn": 3.95, "Ru": 0.16}]}, "structure": {"cell": {"a": 3.196, "b": 4.386, "c": 8.735}, "sites": [["Ta", "1a", 0, 0, 0], ["Ta", "2r", 0, 0.5, 0.2614], ["Mn", "1c", 0, 0, 0.5], ["Ru", "1f", 0.5, 0.5, 0], ["Ru", "1h", 0.5, 0.5, 0.5], ["Ru", "2s", 0.5, 0, 0.2455]], "relaxed_in": "r²SCAN", "starting_structure": "a calculated one from the Alexandria database", "slab": {"atoms": 48, "thickness_A": 11.8, "surface_cell": {"a": 3.2, "b": 19.55, "gamma": 90.0}}}, "ground_state": {"method": "r²SCAN", "program": "dft", "energy_above_hull_meV_per_atom": 5, "magnetic_order": "ferrimagnetic", "kind_of_order_is_decided_in_this_method": false}, "notes_on_the_results": {"notes": ["The final run leaves forces of up to 0.21 eV/Å, so the slab isn't fully relaxed.", "Another cut of this face gives 2.72 J/m², as the mean of its two sides."]}, "run_times": {"this_property": ["The learned potential PET-OMat, first guess at the structure, which DFT may not use (16 atoms): 9 s on 4 vCPUs (Intel Xeon).", "The learned potential PET-OMat, screening and relaxations of candidate slabs, 3 runs (at most 96 atoms): from 27 s (1 face) to 92 s (12 faces) on 16 vCPUs, summing to 2.8 min.", "r²SCAN relaxation in a fixed cell, 4 runs (spin-polarised, cell with vacuum): from 2.5 min (48 atoms, 36 k-points, 5 steps) to 15 min (48 atoms, 24 k-points, 7 steps) on 16 vCPUs, summing to 27 min.", "r²SCAN single point, 7 runs (spin-polarised): from 59 s (16 atoms, 221 k-points, cell with vacuum) to 13 min (48 atoms, 51 k-points, cell with vacuum) on 16 vCPUs, summing to 30 min.", "Together these used 16 vCPU-hours.", "These runs were for 4 cuts of its faces together."]}}